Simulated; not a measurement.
{"formula": "YCoTeO6", "space_group": "P-31c", "property": "dielectric response", "method": {"name": "r²SCAN+U (U = 2.3 eV on Co) perturbation theory, at 0 K", "program": "dft", "known_error": "In our tests against measurements, in r²SCAN without a U, electronic permittivities under 5, in transition metals' compounds, were typically 10% off (4 crystals), and static ones under 20 were 4% off (85, mostly measured at room temperature)."}, "notes": ["The indices and the reflectance, at normal incidence, hold well below the gap and above the vibrations, and the polarisability is by Clausius and Mossotti's relation. A single permittivity is a mean over directions, and the single index and the reflectance follow from the mean electronic permittivity. The principal indices are listed lowest first, and the birefringence is their spread.", "Tensors have x along a and y in the plane of a and b, and a Born tensor is that of the atom at its site's listed position, with a row for each direction of the field.", "The listed frequencies are harmonic, at Γ and transverse, with each degenerate set given once. Stability away from Γ wasn't calculated.", "The values leave out spin–orbit coupling.", "The remaining notes are on the crystal's structure and ground state.", "In a compound of low-spin Fe, Co or Ni without moments, the gap in r²SCAN+U can be too wide as well as too narrow."], "caution": "Some of these results are doubtful; see the notes after them.", "values": {"static_permittivity": 11.9, "electronic_permittivity": 4.29, "ionic_permittivity": 7.6, "refractive_index": 2.07, "principal_refractive_indices": [1.933, 2.135, 2.135], "birefringence": 0.202, "reflectance_below_the_gap": 0.121, "electronic_polarisability_Å3_per_formula_unit": 13.3, "static_permittivity_tensor": [[12.4, 0, 0], [0, 12.4, 0], [0, 0, 11.0]], "electronic_permittivity_tensor": [[4.56, 0, 0], [0, 4.56, 0], [0, 0, 3.74]], "born_charges_e": [{"site": "Y", "mean": 4.39, "tensor": [[4.02, -0.03, 0], [0.03, 4.02, 0], [0, 0, 5.12]]}, {"site": "Co", "mean": 2.17, "tensor": [[2.54, 0, 0], [0, 2.54, 0], [0, 0, 1.43]]}, {"site": "Te", "mean": 5.03, "tensor": [[5.73, 0, 0], [0, 5.73, 0], [0, 0, 3.63]]}, {"site": "O", "mean": -1.93, "tensor": [[-2.08, -0.17, 0.25], [-0.29, -2.02, -0.67], [0.4, -0.67, -1.7]]}], "infrared_active_frequencies_cm-1": [141, 170, 176, 238, 245, 313, 340, 384, 511, 532, 566, 600, 629, 687], "permittivity_that_each_adds": [0.18, 2.29, 1.62, 0.17, 0.0, 0.27, 0.65, 0.05, 1.55, 0.01, 0.13, 0.15, 0.38, 0.14], "other_optical_frequencies_cm-1": [102, 147, 243, 244, 270, 335, 352, 362, 389, 396, 521, 538, 571, 596, 602, 620, 699, 732, 732, 747], "highest_polar_longitudinal_frequency_cm-1": 747}, "structure": {"cell": {"a": 5.005, "c": 9.824}, "sites": [["Y", "2b", 0, 0, 0], ["Co", "2c", "1/3", "2/3", 0.25], ["Te", "2d", "2/3", "1/3", 0.25], ["O", "12i", 0.0021, 0.3646, 0.1418]], "relaxed_in": "r²SCAN+U (U = 2.3 eV on Co)", "starting_structure": "a guess, made by putting other elements into another crystal's structure, and relaxing or resizing it with learned potentials"}, "ground_state": {"method": "r²SCAN+U", "program": "dft", "energy_above_hull_meV_per_atom": 0, "magnetic_order": "none"}, "notes_on_the_results": {"notes": ["The k-mesh may be coarse for the vibrations. It wasn't refined further, since a small error in their forces would change the static permittivity by under 4%.", "Of the 7.60 that the ions add to the mean permittivity, 2.29 comes from the vibration at 170 cm⁻¹ (kinetic energy 75% Y, 10% O and 10% Te), 1.62 from that at 176 cm⁻¹ (52% Y, 38% O and 10% Co) and 1.55 from that at 511 cm⁻¹ (72% O and 26% Co). The lowest vibration that adds 0.1 or more is at 141 cm⁻¹ (97% Y), and adds 0.18. The polar vibrations' mean frequency, weighted by what each adds and taken over inverse squares, is 217 cm⁻¹.", "The lowest optical vibration's kinetic energy is 47% Te, 32% O and 21% Co, and the highest one's 79% O and 11% Te.", "The structure's symmetry forbids piezoelectricity."]}, "run_times": {"this_property": ["r²SCAN+U DFPT Γ-point phonons, permittivity and Born charges with their ground state (18 atoms, 48 k-points, further k-points of its own for the field's response): 36 s on 16 vCPUs (AMD EPYC)."]}}